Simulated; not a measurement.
{"formula": "CHKN4O", "space_group": "P2_1/c", "property": "orbital make-up of the electronic states", "method": {"name": "r²SCAN+rVV10, with Löwdin's projections of the states", "program": "our DFT code", "known_error": "In our tests on 61 crystals, our DFT code and VASP agreed within 0.05 eV on a centre and 1 point on a share nine times in ten, but another choice of orbitals often changes a share by 10 to 60% of itself, and typically moves a centre by 0.1 eV, or by 0.3 for an early metal's d and 0.7 for a metal's p."}, "notes": ["Our DFT code projects the states on free atoms' orbitals, made orthogonal by Löwdin's method, and our own script averages over energy, so counts and shares are approximate.", "A shell's centre is the mean energy of the middle 80% of its filled states, over all its element's atoms, and its marks are the means around their 10% and 90% points. Its count includes its share of the bonds, so a formally empty shell has one too.", "Energies are from the valence-band top, and states are counted down to −12 eV, or −17 for K 3p. A shell may have gaps between its marks, so its centre is a mean and needn't be a level. Weight in a distant band can pull a mark far out, and the centre too.", "The shares of the highest filled and the lowest empty state are means over any states that are degenerate with them. Those within 0.3 eV can differ, since a flatter band nearby can outweigh that state.", "The rest of the states lies in shells that aren't named, such as most elements' outer s, or in no orbital, as between the atoms. Most metals' empty p shells aren't projected on, so their neighbours' counts and shares take in part of that weight.", "The remaining notes are on the crystal's structure and ground state.", "The gap in r²SCAN+rVV10 is typically 20 to 30% too narrow, by our tests."], "caution": "Some of these results are doubtful; see the notes after them.", "values": {"filled_shells": {"K 3p": {"electrons_per_atom": 6.0, "centre_eV": -11.9, "lower_mark_eV": -12.0, "upper_mark_eV": -11.6}, "C 2p": {"electrons_per_atom": 1.9, "centre_eV": -6.48, "lower_mark_eV": -11.2, "upper_mark_eV": -2.7}, "O 2p": {"electrons_per_atom": 4.8, "centre_eV": -3.03, "lower_mark_eV": -6.2, "upper_mark_eV": -0.4}, "N 2p": {"electrons_per_atom": 3.4, "centre_eV": -4.78, "lower_mark_eV": -10.8, "upper_mark_eV": -0.9}, "H 1s": {"electrons_per_atom": 0.5, "centre_eV": -8.93, "lower_mark_eV": -11.4, "upper_mark_eV": -4.9}}, "shares_within_0.3_eV_of_the_valence_band_top_percent": {"N 2p": 58, "O 2p": 36, "C 2p": 5, "the rest": 2}, "shares_within_0.3_eV_of_the_conduction_band_bottom_percent": {"N 2p": 92, "C 2p": 1, "the rest": 7}, "shares_of_the_highest_filled_state_percent": {"N 2p": 60, "O 2p": 34, "C 2p": 5, "the rest": 1}, "shares_of_the_lowest_empty_state_percent": {"N 2p": 92, "the rest": 8}}, "structure": {"cell": {"a": 3.966, "b": 12.834, "c": 7.928, "beta": 103.53}, "sites": [["K", "4e", 0.1295, 0.0074, 0.2686], ["C", "4e", 0.357, 0.7024, 0.0649], ["O", "4e", 0.2885, 0.6067, 0.0612], ["N", "4e", 0.1822, 0.7234, 0.4557], ["N", "4e", 0.327, 0.6297, 0.4988], ["N", "4e", 0.3855, 0.2455, 0.8237], ["N", "4e", 0.4151, 0.1444, 0.8687], ["H", "4e", 0.0358, 0.2323, 0.1475]], "relaxed_in": "r²SCAN+rVV10", "starting_structure": "a measured one from the Crystallography Open Database"}, "ground_state": {"method": "r²SCAN+rVV10", "program": "our DFT code", "energy_above_hull_meV_per_atom": 212, "magnetic_order": "none"}, "notes_on_the_results": {"notes": ["What a shell has below the lowest energy that is counted, as in the 2s bands of N, O and F, is left out, so its count can be short. That limit may run through a band here, so the marks and centres of C 2p, N 2p and H 1s may depend on it.", "The highest energy at which K 3p holds most of the states is −11.74 eV, and the next band begins 0.25 eV above that.", "The remaining notes are on the crystal's structure and ground state.", "Its volume ends 7% smaller than in the measured structure from which it began."]}, "run_times": {"this_property": ["Our DFT code, r²SCAN+rVV10 single point with density of states (32 atoms, 84 k-points, 600-point k-mesh for the density of states): 55 s on 16 vCPUs (AMD EPYC)."]}}